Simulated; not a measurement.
{"formula": "Sc4TiAu5", "space_group": "P4/mmm", "property": "orbital make-up of the electronic states", "method": {"name": "r²SCAN, with Löwdin's projections of the states", "program": "our DFT code", "known_error": "In our tests on 61 crystals, our DFT code and VASP agreed within 0.05 eV on a centre and 1 point on a share nine times in ten, but another choice of orbitals often changes a share by 10 to 60% of itself, and typically moves a centre by 0.1 eV, or by 0.3 for an early metal's d and 0.7 for a metal's p."}, "notes": ["Our DFT code projects the states on free atoms' orbitals, made orthogonal by Löwdin's method, and our own script averages over energy, so counts and shares are approximate.", "A shell's centre is the mean energy of the middle 80% of its filled states, over all its element's atoms, and its marks are the means around their 10% and 90% points. Its count includes its share of the bonds, so a formally empty shell has one too.", "Energies are from the Fermi level, and states are counted down to −12 eV, or −17 for Sc 3d and Ti 3d. A shell may have gaps between its marks, so its centre is a mean and needn't be a level. Weight in a distant band can pull a mark far out, and the centre too.", "Densities of states are of both spins, and are converged to about 5%, except beside narrow peaks and in dips. Those at the Fermi level are averaged over about 0.1 eV, so beside a steep edge they take in its tail.", "The rest of the states lies in shells that aren't named, such as most elements' outer s, or in no orbital, as between the atoms. Most metals' empty p shells aren't projected on, so their neighbours' counts and shares take in part of that weight.", "The d shell of Sc is wide enough to take in part of the neighbours' states, so its weight in the filled states and at the Fermi level can be too high.", "These states are calculated without spin–orbit coupling, which would split Au 5d.", "The remaining notes are on the crystal's structure and ground state.", "r²SCAN can give a metal moments that are too large, or that the real one lacks, and can choose the wrong order."], "caution": "The crystal's structure or ground state is in some doubt; see the notes after the results.", "structure": {"cell": {"a": 3.379, "c": 16.598}, "sites": [["Sc", "2g", 0, 0, 0.1932], ["Sc", "2g", 0, 0, 0.3979], ["Ti", "1a", 0, 0, 0], ["Au", "1d", 0.5, 0.5, 0.5], ["Au", "2h", 0.5, 0.5, 0.0946], ["Au", "2h", 0.5, 0.5, 0.2964]], "relaxed_in": "r²SCAN", "starting_structure": "a calculated one from the Alexandria database"}, "values": {"filled_shells": {"Sc 3d": {"electrons_per_atom": 1.9, "centre_eV": -2.47, "lower_mark_eV": -5.9, "upper_mark_eV": -0.3}, "Ti 3d": {"electrons_per_atom": 2.9, "centre_eV": -1.58, "lower_mark_eV": -5.6, "upper_mark_eV": -0.2}, "Au 5d": {"electrons_per_atom": 9.6, "centre_eV": -5.2, "lower_mark_eV": -6.0, "upper_mark_eV": -4.0}}, "states_at_the_fermi_level_per_eV_per_atom": 0.61, "mean_states_per_eV_per_atom_in_ranges_from_the_fermi_level": {"−1.5 to 0 eV": 0.63, "−0.3 to 0 eV": 0.67, "0 to 0.3 eV": 0.68, "0 to 1.5 eV": 1.11}, "shares_at_the_fermi_level_percent": {"Sc 3d": 48, "Ti 3d": 18, "Au 5d": 8, "the rest": 27}, "states_at_the_fermi_level_per_eV_per_atom_of_its_element": {"Sc 3d": 0.72, "Ti 3d": 1.08, "Au 5d": 0.093}}, "ground_state": {"method": "r²SCAN", "program": "our DFT code", "energy_above_hull_meV_per_atom": 42, "magnetic_order": "ferromagnetic", "kind_of_order_is_decided_in_this_method": false}, "notes_on_the_results": {"notes": ["Within 1.5 eV of the Fermi level the density of states, per eV and atom and averaged over about 0.1 eV, is highest (1.53) at +0.75 eV. Within 1.5 eV of the Fermi level it is lowest (0.32) at the lower end of that range.", "The remaining notes are on the crystal's structure and ground state.", "The magnetic order is undecided, since the lowest states are too close to rank with confidence."]}, "run_times": {"this_property": ["Our DFT code, r²SCAN single point with density of states (10 atoms, 363 k-points, 1,444-point k-mesh for the density of states, spin-polarised): 45 s on 16 vCPUs (AMD EPYC)."]}}